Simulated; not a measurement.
{"title": "Selective deposition: a molecule's loss from a full layer of EtOH [ethanol] on bare Cu(111), by heat", "notation": "A star marks what is bound to the surface. Where an atom or a bond is called the face's, it may be the layer's.", "scope": "Only a few sorts of loss were searched, and “the by-product” is whatever leaves the layer. The molecule's going back as it came isn't among them. What a scission leaves on the metal wasn't followed further. No other isomer of what leaves was searched.", "series": [{"series": "Selective deposition: a molecule's loss from a layer of EtOH [ethanol] on each surface, by heat", "what_changes": "the surface"}, {"series": "Selective deposition: a molecule's loss from a layer of each inhibitor on bare Cu(111), by heat", "what_changes": "the inhibitor"}], "method": {"slab": "The slab was cut from the bulk crystal, with 4 atomic layers. The lowest 2 are held at the bulk's places. Its pattern was then repeated in a wider cell. It carries a layer of C₂H₅O from EtOH, held by O–Cu bonds (EtOH → C₂H₅O* + ½ H₂), with 7 in the cell, or 4.7 per nm². Learned potentials proposed that packing, and it's full by our own criterion. For each sort of loss up to three molecules were tried, from the half that the potential finds better held (or the nearest pairs, for a disulfide), and the easiest is given. A weaker one may go sooner, and the last ones later. For this record DFT relaxed all but the 54 held atoms of the slab's 164 (Cu₁₀₈C₁₄H₃₅O₇), in a periodic cell of 13.08 by 13.08 Å at 120° (1.48 nm²) that is 25 Å high.", "dft": "Plane-wave PAW DFT, with a cutoff of 540 eV (around which the plane waves fade out), a 2×2 mesh of k-points shifted from Γ by 0.5 and 0.5 of a step, Gaussian smearing of 0.2 eV and a dipole correction. Each gas is one molecule in a box, at the same cutoff. Structures were converged on r²SCAN+rVV10's own forces, to 0.03 eV/Å unless a doubt says otherwise, by our optimiser, in which a learned potential only chooses the next point. Each energy is then a single point with a search for lower electronic states, magnetic ones included. The values in optB88-vdW, rev-vdW-DF2 and RPBE are such single points on r²SCAN+rVV10's structures, and not those methods' own minima or saddles. RPBE has no dispersion term, so can put a state that dispersion binds, as it does a large adsorbed molecule, far too high.", "search_for_reactions": "The sorts of reaction were chosen by rule, from the molecule's groups and the face's sites. Each was searched with the potential PET-MAD (PET-MAD-S 1.6, learned from r²SCAN without spin), with D3(BJ) added, from many conformers at a few sites of each kind, by climbing from half-made bonds and by driving them. DFT followed the likeliest paths of the likeliest sorts, going by their tops and by how firmly their products are held. A product is its own path's, and a lower one may lie at another site. A saddle has a negative curvature in DFT, and was followed down on both sides. No barrier was searched for between the layer and a path's own start. A lower path, or another reaction altogether, may exist.", "warnings": "The optimiser's points go through the program's interface for dynamics, which can warn of a trajectory's energy whenever the search jumps to an unrelated structure. A real change of electronic state at a given structure shows against its single point, and is then listed as a doubt.", "states": "All of these are r²SCAN+rVV10's, unless a key names another method. An atom's number is its place in the cell, and a bonded neighbour is any atom within about 1.3 times the sum of the covalent radii, which at a saddle can be a mere contact. Energies count from the surface before the step, with any arriving gas far away. An imaginary wavenumber is from DFT's curvature along a direction that the optimiser's model gave, so its size is a lower limit. Where a molecule has no bound empty level, its LUMO is a state of its box. The dipole is the whole cell's, and is positive where its positive end is on top. Lists of vibrations hold the other atoms still, and so can give a smaller imaginary one. Positions are those of the molecule and the atoms that hold it, with the vacuum along +z."}, "known_errors": ["This method's transition states missed our check against measurements: r²SCAN+rVV10 put 18 of 19, mostly of small molecules on silicon and metals, lower against the gas than experiments do, and was off by 0.38 eV on average (76% of their mean size, or 3.7 decades in a rate at 250 °C), and rev-vdW-DF2 by 0.30 eV (59%). A second check judged r²SCAN+rVV10's mean errors by pass marks that we fixed beforehand. Its measurements are mostly of small molecules, and its desorptions mostly of weakly bound ones, near 200 K. The 55 free-energy barriers to desorption from metals were 22% off, mostly too high, which passes, but is no better than guessing one value for all (rev-vdW-DF2 was 30% off, mostly too low, and misses). Without Au and Ag r²SCAN+rVV10's error is 32%, which would miss. The 31 on bare oxides and graphite were 18% off, which passes (rev-vdW-DF2 was 29% off, and misses). The 20 prefactors of desorption were 1.5 decades off, mostly too high, which only just passes, but is no better than guessing one value for all. The 16 free-energy barriers to a first reaction on metals were 26% off, mostly too low, which misses (rev-vdW-DF2 was 26% off, mostly too low, and misses). The 14 free-energy barriers to a layer's decomposition on metals were 51% off, mostly too high, which misses, and is no better than guessing one value for all (rev-vdW-DF2 was 50% off, and misses). The worst was four times too high, in a perfect layer that left its fragments no free site, and 3 more layers gave no value. The 10 chances that a precursor reacts at a collision were 4.2 decades off, too high in 8, which misses, and is no better than guessing one value for all (rev-vdW-DF2 was 4.0 decades off, too high in 8, and misses). About half of those references are our estimates from the dose that saturates a face, whereas the calculation is for its best site. The 12 chances that H₂ or CH₄ reacts at a collision with a metal were 1.6 decades off, too high in 12, which passes (rev-vdW-DF2 was 1.0 decades off, too high in 10, and passes). The 43 full layers' densities were 27% off, which misses. On metals the outcome was right for 42 of 43 molecules that react on heating, and 18 of 27 that leave whole, which misses. Another 5 of its slowest cases hadn't ended. No rate was checked for a precursor of Mo, Ru or Hf, on a native oxide, or for any precursor on a layer.", "Outside the rates, energies are electronic ones, extrapolated to no smearing, with no zero-point, thermal or entropy terms and no spin–orbit coupling. They hold for this slab and coverage, and the slab's size wasn't varied for this case.", "The layer is one small, perfect patch, and its neighbours' rearranging adds noise to every energy. A molecule beside a gap, a step or an earlier loss may go much sooner. One that has made further bonds to the face or to its neighbours, which this layer leaves out, may go much later.", "These are calculated steps on ideal slabs, and no forecast of whether or where a film grows, even where the methods agree. A rule that we built on such steps called 22 of 50 published cases of selective deposition rightly (44%), where always saying “no selectivity” gets 25."], "doubts": ["Some of these results are doubtful; see the notes after them."], "reactions": [{"sort": "loss of a β hydrogen", "equation": "C₂H₅O* → C₂H₄O + H*", "reacting_bonds": {"where_the_path's_search_began": "with that hydrogen brought to a Cu atom bonded to nine Cu and one O, for the second molecule that was tried", "bonds_to_break": ["C110–H115"], "pairs_that_the_search_drew_together": ["H115–Cu92"], "bonds_free_to_break_or_stay": ["O111–Cu87", "O111–Cu91", "O111–Cu92"]}, "outcome": "One saddle was found on the path.", "values": [{"quantity": "energy of the highest saddle, from the surface before it", "eV": {"r²SCAN+rVV10": 1.1, "optB88-vdW": 1.06, "rev-vdW-DF2": 1.02, "RPBE": 1.02}, "agreement": "The slab's 3 methods with dispersion agree on the sign, and span 0.08 eV, or 7% of r²SCAN+rVV10's value. RPBE, without dispersion, has the same sign as r²SCAN+rVV10."}, {"quantity": "reaction energy with all the products on the surface, from the surface before it", "eV": {"r²SCAN+rVV10": 0.74, "optB88-vdW": 0.69, "rev-vdW-DF2": 0.66, "RPBE": 0.5}, "agreement": "The slab's 3 methods with dispersion agree on the sign, and span 0.08 eV, or 11% of r²SCAN+rVV10's value. RPBE, without dispersion, has the same sign as r²SCAN+rVV10."}, {"quantity": "reaction energy with the by-product in the gas, from the surface before it", "eV": {"r²SCAN+rVV10": 1.18, "optB88-vdW": 1.08, "rev-vdW-DF2": 0.93, "RPBE": -0.09}, "agreement": "The slab's 3 methods with dispersion agree on the sign, and span 0.25 eV, or 21% of r²SCAN+rVV10's value. RPBE, without dispersion, has the opposite sign to r²SCAN+rVV10."}, {"quantity": "desorption energy of the by-product, which includes the surface's relaxation afterwards, with no barrier searched for", "eV": {"r²SCAN+rVV10": 0.44, "optB88-vdW": 0.39, "rev-vdW-DF2": 0.26, "RPBE": -0.59}, "agreement": "The slab's 3 methods with dispersion agree on the sign, and span 0.18 eV, or 41% of r²SCAN+rVV10's value. RPBE, without dispersion, has the opposite sign to r²SCAN+rVV10."}], "states": [{"state": "the path's start", "is": "a minimum", "energy_eV": 0.17, "lengths_Å": {"C110–H115": 1.11, "H115–Cu92": 2.45, "O111–Cu87": 1.98, "O111–Cu91": 1.98, "O111–Cu92": 2.79}}, {"state": "the saddle", "is": "a saddle", "energy_eV": 1.1, "lengths_Å": {"C110–H115": 1.67, "H115–Cu92": 1.77, "O111–Cu87": 2.02, "O111–Cu91": 2.94, "O111–Cu92": 3.12}, "imaginary_wavenumber_per_cm": 801, "bonded_neighbours_Å": {"Cu87": "O111 2.02, 9 Cu at 2.51 to 2.55", "Cu91": "9 Cu at 2.43 to 2.54", "Cu92": "H115 1.77, 9 Cu at 2.43 to 2.54", "C110": "H116 1.10, O111 1.28, C109 1.50", "O111": "C110 1.28, Cu87 2.02", "H115": "Cu92 1.77"}, "bader_charges_e": {"Cu87": 0.21, "Cu91": 0.07, "Cu92": 0.07, "C110": 0.83, "O111": -1.22, "H115": -0.25}, "work_function_eV": 3.25, "dipole_e_Å": 1.39}, {"state": "the path's end", "is": "a minimum", "energy_eV": 0.74, "lengths_Å": {"C110–H115": 3.17, "H115–Cu92": 1.73, "O111–Cu87": 2.2, "O111–Cu91": 3.3, "O111–Cu92": 3.52}, "bonded_neighbours_Å": {"Cu87": "O111 2.20, 9 Cu at 2.50 to 2.56", "Cu91": "H115 1.72, 9 Cu at 2.45 to 2.53", "Cu92": "H115 1.73, 9 Cu at 2.45 to 2.53", "C110": "H116 1.11, O111 1.22, C109 1.48", "O111": "C110 1.22, Cu87 2.20", "H115": "Cu91 1.72, Cu92 1.73, Cu96 1.74"}, "bader_charges_e": {"Cu87": 0.15, "Cu91": 0.07, "Cu92": 0.07, "C110": 1.02, "O111": -1.19, "H115": -0.32}, "work_function_eV": 2.97, "dipole_e_Å": 1.62, "other_bonds_since_the_reactants": "Cu91–H115 and Cu96–H115 formed"}, {"state": "the surface after the step", "is": "a minimum", "lengths_Å": {"H115–Cu92": 1.71}, "bonded_neighbours_Å": {"Cu87": "9 Cu at 2.47 to 2.51", "Cu91": "H115 1.72, 9 Cu at 2.45 to 2.54", "Cu92": "H115 1.71, 9 Cu at 2.46 to 2.56", "H115": "Cu92 1.71, Cu91 1.72, Cu96 1.75"}, "bader_charges_e": {"Cu87": -0.03, "Cu91": 0.07, "Cu92": 0.07, "H115": -0.3}, "work_function_eV": 3.36, "dipole_e_Å": 1.3, "other_bonds_since_the_reactants": "Cu91–H115 and Cu96–H115 formed"}, {"state": "the leaving gas", "is": "a molecule of C₂H₄O", "bonded_neighbours_Å": {"C110": "H116 1.11, O111 1.20, C109 1.50", "O111": "C110 1.20"}, "bader_charges_e": {"C110": 1.09, "O111": -1.17}, "homo_lumo_gap_eV": {"r²SCAN+rVV10": 4.53}}], "vibrations_at_its_top": {"method": "r²SCAN+rVV10, harmonic, with imaginary wavenumbers written as negative", "moving_atoms": "C2H5O", "zero_point_energy_less_the_reactants_eV": -0.23, "wavenumbers_per_cm": [3100, 3050, 2977, 2936, 1471, 1449, 1419, 1363, 1326, 1197, 1112, 1005, 917, 882, 734, 477, 397, 247, 210, 146, 102, 85, 59, -803]}, "positions_Å": {"the saddle": "Cu87 2.90 2.51 12.21; Cu91 2.92 -0.02 12.12; Cu92 5.09 1.23 12.13; C109 5.00 1.67 15.28; C110 3.72 1.21 14.66; O111 2.90 2.06 14.18; H112 4.76 2.13 16.25; H113 5.49 2.43 14.66; H114 5.69 0.85 15.46; H115 4.29 0.28 13.38; H116 3.30 0.28 15.10", "the surface after the step": "Cu87 2.91 2.49 12.10; Cu91 2.91 0.02 12.16; Cu92 5.06 1.26 12.18; Cu96 5.03 -1.20 12.24; H115 4.30 0.08 13.17"}}, {"sort": "O–C scission", "equation": "C₂H₅O* → C₂H₅* + O*", "reacting_bonds": {"where_the_path's_search_began": "with the C brought to a Cu atom bonded to nine Cu and one O, for the first molecule that was tried", "bonds_to_break": ["O151–C150"], "pairs_that_the_search_drew_together": ["C150–Cu90"]}, "outcome": "One saddle was found on the path.", "values": [{"quantity": "energy of the highest saddle, from the surface before it", "eV": {"r²SCAN+rVV10": 1.84, "optB88-vdW": 1.7, "rev-vdW-DF2": 1.71, "RPBE": 1.69}, "agreement": "The slab's 3 methods with dispersion agree on the sign, and span 0.14 eV, or 8% of r²SCAN+rVV10's value. RPBE, without dispersion, has the same sign as r²SCAN+rVV10."}, {"quantity": "reaction energy with all the products on the surface, from the surface before it", "eV": {"r²SCAN+rVV10": 0.94, "optB88-vdW": 1.04, "rev-vdW-DF2": 1.03, "RPBE": 1.17}, "agreement": "The slab's 3 methods with dispersion agree on the sign, and span 0.10 eV, or 11% of r²SCAN+rVV10's value. RPBE, without dispersion, has the same sign as r²SCAN+rVV10."}], "states": [{"state": "the saddle", "is": "a saddle", "energy_eV": 1.84, "lengths_Å": {"O151–C150": 2.08, "C150–Cu90": 2.24}, "imaginary_wavenumber_per_cm": 468, "bonded_neighbours_Å": {"Cu90": "O151 1.92, C150 2.24, 9 Cu at 2.43 to 2.80", "C150": "H156 1.08, H155 1.09, C149 1.49, Cu90 2.24", "O151": "Cu106 1.91, Cu103 1.91, Cu90 1.92"}, "bader_charges_e": {"Cu90": 0.31, "C150": -0.01, "O151": -0.95}, "work_function_eV": 3.23, "dipole_e_Å": 1.41}, {"state": "the path's end", "is": "a minimum", "energy_eV": 0.94, "lengths_Å": {"O151–C150": 3.04, "C150–Cu90": 2.13}, "bonded_neighbours_Å": {"Cu90": "O151 1.96, C150 2.13, 9 Cu at 2.38 to 2.74", "C150": "H156 1.10, H155 1.10, C149 1.53, Cu90 2.13, Cu91 2.23", "O151": "Cu106 1.85, Cu103 1.87, Cu90 1.96"}, "bader_charges_e": {"Cu90": 0.39, "C150": -0.28, "O151": -1.05}, "work_function_eV": 3.45, "dipole_e_Å": 1.23, "other_bonds_since_the_reactants": "Cu91–C150 formed"}]}], "other_sorts_that_were_searched": [{"sort": "loss of an alkene", "equation": "C₂H₅O* → C₂H₄ + O* + H*", "outcome": "The potential ranked it behind those above, so DFT didn't follow it."}], "rates": {"about": "Rates are by transition-state theory, from each named method's energies on r²SCAN+rVV10's structures, with a value for each temperature. The spread is the range of the methods' logarithms. rev-vdW-DF2 and optB88-vdW are close kin, so their agreement shows little. Gases are ideal, with their translation, rigid rotation, symmetry number and spin. Calculated vibrations are r²SCAN+rVV10's harmonic ones, of the whole molecule and of the surface's light atoms that it engages. A small imaginary one counts as real, and any under 50 cm⁻¹ is raised to that. Estimated vibrations come from a rule of ours, which turns a gas's rigid motions into soft vibrations and is fitted to calculated ones, so their prefactors are only typical ones. On 919 calculated states, most of them outside that fit, it misses the free energy's thermal part by 12% on average (about 13-fold in a rate at 280 °C), and by far more with bulky ligands, so it's shifted to match a like calculated state where there is one. Every site is taken to cover 0.2 nm², to match the calculated one, to ignore its neighbours and to trap each molecule that strikes it while it's empty. Desorption follows from that by detailed balance. “At once” marks a constant over kT/h, about 10¹³ s⁻¹, where this theory fails and no spread is given. A reaction's rate is how fast an unreacted site is converted for good, if that were its only reaction. A product can fall back until its by-product leaves, or until a further step uses it up, which is assumed to take a second. Only the time that a site spends unreacted is counted, so a rate can exceed that step's. A layer's group that leaves as a molecule counts as lost only once it's in the gas. Tunnelling, other conformers and a weakly bound molecule's free gliding are left out, so the spread isn't the whole error. These are single steps on an ideal face, and not rates of growth.", "celsius": [150, 250, 350, 450], "reactions": [{"equation": "C₂H₅O* → C₂H₄O + H*", "vibrations": "calculated", "over_its_transition_state": {"log10_prefactor_per_second_at_250_C": 13.8, "arrhenius_activation_energy_eV_at_250_C": {"r²SCAN+rVV10": 0.93, "rev-vdW-DF2": 0.85, "optB88-vdW": 0.89}, "log10_rate_constant_per_second": {"r²SCAN+rVV10": [2.8, 4.9, 6.3, 7.4], "rev-vdW-DF2": [3.7, 5.6, 6.9, 7.9], "optB88-vdW": [3.3, 5.3, 6.6, 7.6], "spread": [0.9, 0.7, 0.6, 0.5]}}, "log10_reverse_rate_constant_per_second": {"r²SCAN+rVV10": [8.0, 8.8, 9.3, 9.7], "rev-vdW-DF2": [8.0, 8.8, 9.3, 9.7], "optB88-vdW": [7.8, 8.6, 9.2, 9.5], "spread": [0.2, 0.2, 0.1, 0.2]}, "desorption_of_its_by_product": {"log10_prefactor_per_second_at_250_C": 15.7, "arrhenius_activation_energy_eV_at_250_C": {"r²SCAN+rVV10": 0.34, "optB88-vdW": 0.29}, "log10_rate_constant_per_second": {"r²SCAN+rVV10": [11.7, 12.5, 13.0, "at once"], "rev-vdW-DF2": ["at once", "at once", "at once", "at once"], "optB88-vdW": [12.2, 12.9, "at once", "at once"]}}, "log10_rate_per_site_per_second_if_it_were_the_only_reaction": {"r²SCAN+rVV10": [2.8, 4.9, 6.3, 7.4], "rev-vdW-DF2": [3.7, 5.6, 6.9, 7.9], "optB88-vdW": [3.3, 5.3, 6.6, 7.6], "spread": [0.9, 0.7, 0.6, 0.5]}}, {"equation": "C₂H₅O* → C₂H₅* + O*", "note": "By r²SCAN+rVV10 at 150 °C its product mostly falls back, so its rate rests on the assumed further step, and would be higher if that is quicker, as when its parts move apart on the metal or one of them desorbs.", "vibrations": "estimated", "over_its_transition_state": {"log10_prefactor_per_second_at_250_C": 13.8, "log10_rate_constant_per_second": {"r²SCAN+rVV10": [-6.7, -2.8, -0.1, 1.8], "rev-vdW-DF2": [-5.2, -1.5, 0.9, 2.7], "optB88-vdW": [-5.0, -1.4, 1.0, 2.8], "spread": [1.7, 1.4, 1.1, 1.0]}}, "log10_rate_per_site_per_second_if_it_were_the_only_reaction": {"r²SCAN+rVV10": [-8.9, -7.1, -5.9, -5.1], "rev-vdW-DF2": [-10.0, -8.0, -6.7, -5.7], "optB88-vdW": [-10.1, -8.1, -6.8, -5.8], "spread": [1.2, 1.0, 0.9, 0.7]}}]}, "notes_on_the_results": {"doubts": ["In C₂H₅O* → C₂H₅* + O* nothing was followed to the gas. Its products lie where the path ended, which may be far above their lowest places. So the molecule may decompose nearly as fast as it crosses that top."]}, "run_times": ["r²SCAN+rVV10 relaxation, with the learned potential PET-MAD choosing the steps, 2 runs (157 to 164 atoms): 170 to 266 s each on 16 vCPUs (AMD EPYC).", "r²SCAN+rVV10 single point, with a search for lower electronic states, 8 runs (157 to 164 atoms): 1,041 to 1,896 s each on 16 vCPUs (AMD EPYC, Intel Xeon).", "search for the step's paths with the learned potential PET-MAD and D3(BJ), 3 runs (164 atoms): 1,165 to 9,769 s each on 32 vCPUs (AMD EPYC, Intel Xeon).", "r²SCAN+rVV10 search for saddles and their ends in the DFT code, with the learned potential PET-MAD choosing the steps, 2 runs (164 atoms): 4,382 to 6,522 s each on 16 vCPUs (AMD EPYC).", "r²SCAN+rVV10 relaxation of a molecule in the DFT code, with the learned potential PET-MAD choosing the steps (7 atoms): 36 s on 8 vCPUs (Intel Xeon).", "r²SCAN+rVV10 single point of a molecule in the DFT code, with a search for lower electronic states (7 atoms): 33 s on 8 vCPUs (AMD EPYC).", "rev-vdW-DF2 single point of a molecule in the DFT code, with a search for lower electronic states (7 atoms): 18 s on 8 vCPUs (Intel Xeon).", "optB88-vdW single point of a molecule in the DFT code, with a search for lower electronic states (7 atoms): 19 s on 8 vCPUs (Intel Xeon).", "RPBE single point of a molecule in the DFT code, with a search for lower electronic states (7 atoms): 17 s on 8 vCPUs (AMD EPYC).", "rev-vdW-DF2 single point, with a search for lower electronic states (164 atoms): 839 s on 16 vCPUs (AMD EPYC).", "optB88-vdW single point, with a search for lower electronic states (164 atoms): 822 s on 16 vCPUs (AMD EPYC).", "RPBE single point, with a search for lower electronic states (164 atoms): 693 s on 16 vCPUs (AMD EPYC).", "rev-vdW-DF2 single points on 3 structures in the DFT code, with a search for lower electronic states (164 atoms): 2,126 s on 16 vCPUs (AMD EPYC).", "optB88-vdW single points on 3 structures in the DFT code, with a search for lower electronic states (164 atoms): 2,528 s on 16 vCPUs (AMD EPYC).", "RPBE single points on 3 structures in the DFT code, with a search for lower electronic states (164 atoms): 1,792 s on 16 vCPUs (AMD EPYC).", "rev-vdW-DF2 single points on 2 structures in the DFT code, with a search for lower electronic states (164 atoms): 1,639 s on 16 vCPUs (AMD EPYC).", "optB88-vdW single points on 2 structures in the DFT code, with a search for lower electronic states (164 atoms): 1,582 s on 16 vCPUs (AMD EPYC).", "RPBE single points on 2 structures in the DFT code, with a search for lower electronic states (164 atoms): 1,864 s on 16 vCPUs (AMD EPYC).", "r²SCAN+rVV10 force constants by finite differences in the DFT code, 4 runs (157 to 164 atoms): 537 to 3,990 s each on 16 vCPUs (AMD EPYC, Intel Xeon).", "r²SCAN+rVV10 force constants by finite differences in the DFT code (7 atoms): 223 s on 8 vCPUs (Intel Xeon)."]}